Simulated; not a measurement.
{"formula": "InGaAs2", "space_group": "I-42d", "property": "point defect", "of": {"defect": "Ni on Ga's site"}, "method": {"name": "r²SCAN+rVV10 supercell at one k-point, searched from several starting structures in PBEsol, corrected for its size, and set against HSE06's band edges", "program": "VASP 6.6.1, with our DFT code for the band edges and the permittivity, and pydefect 0.10.1 for the correction", "known_error": "Twenty-nine levels of Ti to Cu, nearly all in tetrahedral semiconductors, were 0.2 eV from measured ones on average, but both in gaps of over 3.5 eV were 0.8 too high; formation energies were 0.5 eV off for Schottky and Frenkel pairs, nearly all in halides, and a like calculation of neutral oxygen vacancies was 0.8 eV off."}, "notes": ["Where Ni has a partly filled d or f shell, its levels are less sure, since r²SCAN misplaces such a shell."], "caution": "Some of these results are doubtful; see the notes after them.", "structure": {"cell": {"a": 5.875, "c": 11.654}, "sites": [["In", "4a", 0, 0, 0], ["Ga", "4b", 0, 0, 0.5], ["As", "8d", 0.2757, 0.25, 0.125]], "relaxed_in": "r²SCAN+rVV10", "starting_structure": "a calculated one from the Alexandria database"}, "values": {"host_band_gap_eV": 0.86, "stable_charges": [0, -1], "transition_levels": [{"charges": "0/-1", "above_valence_band_eV": 0.43, "below_conduction_band_eV": 0.43}], "formation_energy_with_fermi_level_at_valence_band_top_eV": {"+2": 2.02, "+1": 1.44, "0": 1.42, "-1": 1.85, "-2": 3.04}, "formation_energy_with_fermi_level_in_mid_gap_eV": 1.42, "growth_for_these_energies": {"favours_the_defect": "most", "chemical_potentials_from_elements_at_0_K_eV": {"Ni": -0.37, "Ga": -0.62}, "in_equilibrium_with": ["the phases into which the crystal would decompose, in its place", "solid InAs from the Materials Project", "solid NiAs₂ from the Materials Project", "solid Ni₁₁As₈ from the Materials Project"]}, "unpaired_electrons": {"0": 3, "-1": 2}, "capture_of_a_carrier": {"charge_before": 0, "captures": "electron", "zero_phonon_line_eV": 0.43, "relaxation_energy_eV": 0.16, "mean_phonon_energy_meV": 19, "huang_rhys_factor": 8.4, "classical_barrier_to_nonradiative_capture_eV": 0.12, "emission_peak_if_radiative_eV": 0.28, "emission_width_at_300_K_eV": 0.22}}, "ground_state": {"method": "r²SCAN+rVV10", "program": "our DFT code", "energy_above_hull_meV_per_atom": 8, "magnetic_order": "none"}, "notes_on_the_results": {"notes": ["Charges from +3 to −3 were calculated, in a supercell of 48 atoms whose images lie 11.0 Å apart. There, at one mean-value k-point, away from Γ, VASP relaxed 29 defect structures with PBEsol, and then, with r²SCAN+rVV10, the best at each charge that the defect held. A relaxation stops, often at its first step in the second functional, once it is predicted to gain under 4 meV more in the first or 8 meV in the second, and that gain is counted. One that runs out of steps may have up to 50 meV left. The size correction (after Kumagai and Oba) uses a static permittivity of 13.8 to 13.9 by axis, from our DFT code's perturbation theory with r²SCAN. That functional gives this crystal a direct gap of only 0.53 eV, so the permittivity is a rough one, from a coarse k-mesh that avoids the points of high symmetry.", "Aligned by the mean electrostatic potential, HSE06's valence-band top lies 0.15 eV below r²SCAN+rVV10's, and its conduction-band bottom 0.21 eV above r²SCAN+rVV10's, whose gap is 0.50 eV with the supercell's settings. Unless it is said below, a deep level stays put while those edges move, so its depth changes by that edge's shift.", "No positive state was found to be stable in the gap (though the crossing (+1/0) lies only 0.02 eV inside the valence band).", "At a charge of −1, with two unpaired electrons and 69% of the atoms' spin on one Ni, it has 4 As at 2.33 Å, where Ga had 4 As at 2.45 Å. At a charge of 0, with three unpaired electrons and 55% of the atoms' spin on one Ni, it has 4 As at 2.33 Å, where Ga had 4 As at 2.45 Å.", "These energies put the crystal 8 meV per atom above its competing phases of other formulas, which is within the functional's error, so it is taken as level with them, which narrows the chemical potentials' range or fixes them.", "At a charge of 0 the defect can capture an electron from the conduction-band bottom, which frees 0.43 eV. The atoms then move, by 2.6 amu^½ Å in mass-weighted distance, and give 0.16 eV to phonons, so the emission peaks at 0.28 eV. Of that relaxation, 0.04 eV is the correction for the cell's size, mostly for the ions' polarisation beyond it. The motion and its forces are only those within the cell. By the forces that set off that motion, the phonons' mean energy is 19 meV, and so the Huang–Rhys factor is 8.4. That makes the band 0.13 eV wide at half its height in the cold, and 0.22 eV at 300 K. The two states' parabolas cross 0.12 eV up, which is the classical barrier to capture without light. Any error in HSE06's gap passes into these energies. Stiff modes rule the phonons' mean energy, so the Huang–Rhys factor is a lower bound. This isn't the light of a transition within Ni's own d or f shells, which wasn't calculated. In our tests in GaN, this method's emission peaks were 0.15 to 0.9 eV too low.", "With the Fermi level at the valence-band top, the formation energy is 2.48 eV at a charge of +3 and 4.80 eV at −3. By these runs those charges are never stable, and in a larger cell the defect may not keep them.", "At a charge of +2 and +1, where it isn't stable, the last carriers may be the band's own, which only so small a cell holds near the defect. Only the nearest neighbours are listed, so longer bonds may be left out.", "The remaining notes are on the crystal's structure and ground state.", "Only estimates put some other structures of this formula higher, so one may still be lower. They rest partly on a stored DFT result in our DFT code's r²SCAN, shifted by a fit to the scale of our DFT code's r²SCAN+rVV10, and partly on a structure that a learned potential relaxed, and DFT didn't.", "At its size, the gap in r²SCAN+rVV10 is typically 20 to 40% too narrow, by our tests, and can be under half the real one."]}, "run_times": {"this_property": ["Our DFT code, r²SCAN single point, 2 runs (8 atoms): 7 s (75 k-points) and 13 s (200 k-points) on 4 vCPUs (AMD EPYC).", "Our DFT code, r²SCAN single point with band energies, 3 runs (8 atoms): from 10 s (5×5×5 k-mesh, bands at 4 k-points) to 21 s (147 k-points, bands at 70 k-points) on 4 vCPUs (AMD EPYC), summing to 42 s.", "Our DFT code, HSE06 single point (8 atoms, 75 k-points): 31 s on 16 vCPUs (AMD EPYC).", "Our DFT code, r²SCAN DFPT permittivity and Born charges with their ground state (8 atoms, 75 k-points): 9.6 min on 4 vCPUs (AMD EPYC).", "Our DFT code, r²SCAN DFPT Γ-point phonons with their ground state (8 atoms, 75 k-points): 8.4 min on 16 vCPUs (AMD EPYC).", "pydefect, finite-size charge corrections, 34 runs: 2 to 3 s each on 4 vCPUs, summing to 79 s.", "Its runs, timed or not, include those on the perfect crystal, and any on an element, but not those behind its hull of competing phases."]}}